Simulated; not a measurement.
{"formula": "RbAgPtF6", "space_group": "P312", "property": "spin–orbit splittings at the band edges", "method": {"name": "r²SCAN with spin–orbit coupling", "program": "dft", "known_error": "In our tests on 11 semiconductors with no atom heavier than tellurium, r²SCAN's split-off energies were typically 5% under the measured ones (in Carrier and Wei, arXiv:cond-mat/0403409), while its gaps are usually too narrow, and its spin splittings have had only one test against measurement (Sakano et al., arXiv:1205.3005)."}, "notes": ["The bands, and so the gap, were made self-consistent with spin–orbit coupling, with no atom moved.", "Coordinates of k are in the reciprocal axes of the conventional cell.", "The remaining notes are on the crystal's structure and ground state.", "r²SCAN puts Cu's and Ag's filled d levels too high, so such a compound's gap is typically 1 to 2 eV too narrow, and can close."], "structure": {"cell": {"a": 6.013, "c": 5.545}, "sites": [["Rb", "1a", 0, 0, 0], ["Ag", "1d", "1/3", "2/3", 0.5], ["Pt", "1f", "2/3", "1/3", 0.5], ["F", "6l", 0.4, 0.0612, 0.6948]], "relaxed_in": "r²SCAN", "starting_structure": "a calculated one from the Alexandria database"}, "values": {"r²SCAN_gap_without_the_coupling_eV": 2.71, "r²SCAN_gap_with_the_coupling_eV": 2.65, "valence_top_at": "near k = (0.17, 0.17, 0.08)", "conduction_bottom_at": "near k = (0.67, −0.33, 0.17)", "valence_spin_splitting_meV": 36, "conduction_spin_splitting_meV": 59}, "ground_state": {"method": "r²SCAN", "program": "dft", "energy_above_hull_meV_per_atom": 28, "magnetic_order": "none"}, "notes_on_the_results": {"notes": ["Without the coupling, neither edge is a threefold level that lies clear of the other bands, so no split-off energy is given.", "Spins at the valence edge: the band's two branches lie 36 meV apart. The edge is a valley away from the k-points at which time reversal makes them meet, so it has no linear coefficient. Of such points the band comes nearest to the edge at A, 13 meV lower, near which its branches part by 2αk, with α of 0.08 eV Å across [0 0 1] and next to nothing along it.", "Spins at the conduction edge: the band's two branches lie 59 meV apart, with their spins along [0 0 1]. The edge is a valley away from the k-points at which time reversal makes them meet, so it has no linear coefficient. Of such points the band comes nearest to the edge at L, 64 meV higher, near which its branches part by 2αk, with α of 0.10 eV Å roughly along [0 1 0] and next to nothing across it."]}, "run_times": {"this_property": ["r²SCAN+SOC single point with band energies (9 atoms, 4×4×4 k-mesh, with a search for the band edges over many further k-points): 11 s on 16 vCPUs (AMD EPYC)."]}}